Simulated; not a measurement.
{"title": "First ligand exchange, on amorphous InGaZnO₄ with 6.9 OH per nm²: GaMe₃ binds at O–H and loses Me as CH₄", "sort": "first ligand exchange", "process": "Steps of this sort occur in a precursor's half-cycle of atomic layer deposition. These molecules and this surface are one of many combinations that were calculated for comparison, and need not be a working process.", "equation": "O–H* + GaMe₃ → O–GaMe₂* + CH₄", "notation": "A star marks what is bound to the surface. Me is methyl.", "surface": "amorphous InGaZnO₄ with 6.9 OH per nm²", "molecules": ["GaMe₃, trimethylgallium (TMGa)", "CH₄, methane"], "series": [{"series": "on several surfaces: GaMe₃ binds at X–H and loses Me as CH₄", "what_changes": "the surface", "here": "amorphous InGaZnO₄ with 6.9 OH per nm²"}, {"series": "on amorphous InGaZnO₄ with 6.9 OH per nm²: MMe₃ binds at O–H and loses Me as CH₄", "what_changes": "the central atom M", "here": "Ga"}, {"series": "on amorphous InGaZnO₄ with 6.9 OH per nm²: GaL₃ binds at O–H and loses L as HL", "what_changes": "the ligand L", "here": "Me"}, {"series": "on amorphous InGaZnO₄ with 6.9 OH per nm²: GaMe₃ loses one Me after another, the first as it arrives from the gas", "what_changes": "the number of ligands already lost", "here": 0}], "method": {"slab": "The slab was cut from a glass that the learned potential PET-MAD-S 1.6 quenched from the melt, and that r²SCAN+rVV10 relaxed to zero stress. Its lower part is held, and carries three split water molecules. That potential placed the water, and annealed the slab, and r²SCAN+rVV10 then chose among several forms. This is one patch of 1.2 nm² of one glass, whose sites differ from each other and from other patches'. For this record DFT relaxed all but the 49 held atoms of the slab's 105 (Ga₁₂In₁₂Zn₁₂H₁₄O₅₅), in a periodic cell of 10.83 by 10.76 Å at 88° (1.16 nm²) that is 27.5 Å high. Any DFT that went into making the slab beforehand, as for its lattice constants, was done in our DFT code, another plane-wave PAW code.", "dft": "Plane-wave PAW DFT in VASP 6.6.1, with a cutoff of 500 eV, the Γ point alone, Gaussian smearing of 0.01 eV and a dipole correction. Each gas is one molecule in a box, at the same cutoff. The PAW datasets are VASP's C_GW_new, Ga_d, H_GW, In_d, O_GW_new and Zn_GW, whose projectors are applied in real space on slabs. Structures were converged on r²SCAN+rVV10's own forces, to 0.03 eV/Å unless a doubt says otherwise, by our optimiser, in which a learned potential only chooses the next point. Each energy is then a single point from a fresh start, with its total moment held at a whole number. Where a closed shell on a slab had orbitals that polarise easily, or a narrow gap, a start with opposed moments was tried too, and a triplet if that won, if the gap was narrow or, in r²SCAN+rVV10, if one atom had filled and empty levels close together. A molecule with a small gap was tried at other total moments. Other methods began from r²SCAN+rVV10's moments, and on a slab kept an open shell's total. The lowest state is given, and that search can miss a lower one. The values in HSE06-D3(BJ), rev-vdW-DF2 and RPBE are such single points on r²SCAN+rVV10's structures, and not those methods' own minima or saddles. RPBE has no dispersion term, so can put a state that dispersion binds, as it does a large adsorbed molecule, far too high. Short launches in RPBE start each run, seed its spins, and print the charges of r²SCAN+rVV10's orbitals, which they then hold still. Their energies and forces, of which VASP can warn, aren't used.", "search": "Paths were searched with the potential PET-MAD (PET-MAD-S 1.6, learned from r²SCAN without spin), with D3(BJ) added. From 32 choices of reacting atoms it relaxed 210 poses with the bonds half made, tried to climb from 33 of them to saddles, and drove the bonds from 20 other starts, and found 35 paths, repeats included. The choices were of these sorts: at an OH bonded to one Ga, with that group's own hydrogen; at an OH bonded to two Zn, with that group's own hydrogen; at an OH bonded to one Ga and one In, with that group's own hydrogen; at an OH bonded to one Ga, with the proton of a neighbour, an OH bonded to one Ga; at an OH bonded to two Zn, with the proton of a neighbour, an OH bonded to one In and one Zn; at an OH bonded to one Ga, with the proton of a neighbour, an OH bonded to two Zn; at an OH bonded to one Ga and one In, with the proton of a neighbour, an OH bonded to one Ga and one In; at an OH bonded to one Ga and one In, with that group's own hydrogen, from a start that also touches an OH bonded to two Zn; and 3 more. A second learned potential made 192 further searches for saddles and relaxed 200 poses of the adsorbed gas. The path that is given began as the second potential's proposal. 10 of the lowest paths were then tried in DFT. The record gives one that runs downhill from the gas if there is one, and otherwise the lowest, preferring those without side reactions. Each saddle has a negative curvature in DFT, and was followed down on both sides. A lower path, or another reaction altogether, may exist. Any barrier between the gas and the path's start wasn't searched for in DFT.", "zero_point_terms": "They are harmonic, from the vibrations of 20 atoms at and around the reacting bonds, with all the others held. Each is for r²SCAN+rVV10's own states, and needn't suit a method whose value is between others. DFT's are from central differences of 0.03 Å, which soften the turning of an X–H, so that a free H₂'s or HF's reads up to about 200i cm⁻¹. "}, "known_errors": ["This sort of step missed our check against measurements. Against 4 measured apparent activation energies, of silanes with silica's OH and of water with Al–CH₃, with zero-point terms added, r²SCAN+rVV10 was off by 0.27 eV on average (31% of their mean size), and too low in 2. On the same structures the error was 0.26 eV (30%) in HSE06-D3(BJ), 0.28 eV (33%) in rev-vdW-DF2, 0.48 eV (56%) in RPBE. Of 5 differences over 0.3 eV between those cases, r²SCAN+rVV10 had the right sign in 3, and was off by 0.45 eV (55%) on average. One reference was measured in supercritical CO₂, and one is our slope through two measured rates. No barrier of a metal precursor, or on a nitride, was checked. As a rough test of energies, one molecule's ligand exchanges in r²SCAN+rVV10 released this share of a whole cycle's measured heat, which includes the film's condensation: 72% for Al₂O₃. These checks, and any counts of repeated searches, are from calculations in our DFT code, another code. On our DFT code's structures for 81 cases, VASP's barriers and energies differed from that code's by a mean 0.016 eV in r²SCAN+rVV10 (1.4% of their mean size), by 0.009 eV or less in HSE06-D3(BJ) and RPBE (under 1%), and by 0.031 eV in rev-vdW-DF2 (3%). In the 38 quickest of 64 cases that were repeated whole, r²SCAN+rVV10's values differed by a median 0.013 eV (1%). But three of those searches ended with another path or site, and had values up to fourfold, or 1.5 eV, apart.", "In 97 random steps of this kind, searched with one potential, a second search with twice the tries found a path more than 0.1 eV lower, or one with no barrier, in 16, where barriers averaged 0.9 eV. Three slower ones hadn't ended, and neither search can find a mechanism that wasn't among its routes.", "In our DFT code, a finer k-mesh moved barriers and reaction energies by under 0.01 eV on average (under 1%), and by 0.17 eV at most.", "Energies are electronic ones, extrapolated to no smearing, with no zero-point, thermal or entropy terms and no spin–orbit coupling. They hold for this slab and coverage, and the slab's size wasn't varied for this case."], "reacting_bonds": {"site_and_mechanism": "at an OH bonded to one Ga and one In, with that group's own hydrogen, from a start that also touches an O atom bonded to two Ga and one Zn", "bonds_to_form": ["H96–C111", "Ga106–O82"], "bonds_to_break": ["O82–H96", "Ga106–C111"], "pairs_that_the_search_drew_together": ["Ga106–O69"]}, "outcome": "One saddle was found on the path.", "values": [{"quantity": "barrier", "definition": "The energy of the saddle less that of the adsorbed complex. The path itself starts 0.06 eV above the latter, and no barrier between those two was calculated.", "eV": {"r²SCAN+rVV10": 0.65, "HSE06-D3(BJ)": 0.73, "rev-vdW-DF2": 0.56, "RPBE": 0.65}, "agreement": "The slab's 3 methods with dispersion span 0.17 eV, or 26% of r²SCAN+rVV10's value.", "zero_point_term_to_add_eV": {"r²SCAN+rVV10": -0.11}}, {"quantity": "saddle's energy from the gas", "definition": "The energy of the saddle less that of the reactants apart. It's negative where the saddle lies below the gas's level.", "eV": {"r²SCAN+rVV10": -0.68, "HSE06-D3(BJ)": -0.58, "rev-vdW-DF2": -0.53, "RPBE": 0.41}, "agreement": "The slab's 3 methods with dispersion agree on the sign, and span 0.15 eV, or 22% of r²SCAN+rVV10's value. RPBE, without dispersion, has the opposite sign to r²SCAN+rVV10.", "zero_point_term_to_add_eV": {"r²SCAN+rVV10": -0.05}}, {"quantity": "reverse barrier", "definition": "The energy of the saddle less that of the path's end.", "eV": {"r²SCAN+rVV10": 1.68, "HSE06-D3(BJ)": 1.72, "rev-vdW-DF2": 1.62, "RPBE": 1.66}, "agreement": "The slab's 3 methods with dispersion span 0.10 eV, or 6% of r²SCAN+rVV10's value.", "zero_point_term_to_add_eV": {"r²SCAN+rVV10": -0.1}}, {"quantity": "adsorption energy", "definition": "The energy of the adsorbed complex less that of the reactants apart. It's negative where the gas binds, before it reacts. Places near the reacting sites were searched, and DFT also began from the lowest pose of a separate search over the whole face.", "eV": {"r²SCAN+rVV10": -1.33, "HSE06-D3(BJ)": -1.31, "rev-vdW-DF2": -1.09, "RPBE": -0.23}, "agreement": "The slab's 3 methods with dispersion agree on the sign, and span 0.24 eV, or 18% of r²SCAN+rVV10's value. RPBE, without dispersion, has the same sign as r²SCAN+rVV10.", "zero_point_term_to_add_eV": {"r²SCAN+rVV10": 0.06}}, {"quantity": "reaction energy", "definition": "The energy of the products apart less that of the reactants apart. It's negative where the step releases energy. The surface after was relaxed from this path's end, and may not be in its lowest form.", "eV": {"r²SCAN+rVV10": -2.08, "HSE06-D3(BJ)": -2.02, "rev-vdW-DF2": -1.92, "RPBE": -1.4}, "agreement": "The slab's 3 methods with dispersion agree on the sign, and span 0.16 eV, or 8% of r²SCAN+rVV10's value. RPBE, without dispersion, has the same sign as r²SCAN+rVV10.", "zero_point_term_to_add_eV": {"r²SCAN+rVV10": 0.01}}, {"quantity": "reaction energy before anything leaves", "definition": "The energy of the path's end less that of the reactants apart.", "eV": {"r²SCAN+rVV10": -2.36, "HSE06-D3(BJ)": -2.31, "rev-vdW-DF2": -2.15, "RPBE": -1.24}, "agreement": "The slab's 3 methods with dispersion agree on the sign, and span 0.21 eV, or 9% of r²SCAN+rVV10's value. RPBE, without dispersion, has the same sign as r²SCAN+rVV10.", "zero_point_term_to_add_eV": {"r²SCAN+rVV10": 0.05}}, {"quantity": "desorption energy of what leaves", "definition": "The energy of the products apart less that of the path's end. It includes the surface's relaxation afterwards, and no barrier to it was searched for.", "eV": {"r²SCAN+rVV10": 0.29, "HSE06-D3(BJ)": 0.28, "rev-vdW-DF2": 0.23, "RPBE": -0.15}, "agreement": "The slab's 3 methods with dispersion agree on the sign, and span 0.06 eV, or 21% of r²SCAN+rVV10's value. RPBE, without dispersion, has the opposite sign to r²SCAN+rVV10.", "zero_point_term_to_add_eV": {"r²SCAN+rVV10": -0.04}}], "rate_constants": {"about": "log₁₀ of rates in s⁻¹ over one saddle at one site, by harmonic transition-state theory. Each takes its method's energies, and r²SCAN+rVV10's quantum vibrations of the atoms that the zero-point terms cover, with those under 50 cm⁻¹ raised to that. The spread is that of the methods with dispersion. It isn't the whole error, since tunnelling, other paths, anharmonic motion and the other atoms' entropy are left out. None is given where a barrier is too low for the theory, or from a molecule that the method binds by under 3kT. They haven't been checked against measurements, and aren't rates of growth or etching.", "tables": [{"of": "From the gas over the saddle. It's for a free site and an ideal gas at 1 Torr, and holds while adsorbed molecules mostly desorb again. None is given where they would mostly fill the site.", "rates": [{"celsius": 400, "log10_per_second": {"r²SCAN+rVV10": null, "HSE06-D3(BJ)": 4.4, "rev-vdW-DF2": 4.0, "RPBE": -3.1}}]}, {"of": "From the adsorbed complex over the saddle. The molecule can desorb instead, so this doesn't rank gases by how readily they react.", "rates": [{"celsius": 100, "log10_per_second": {"r²SCAN+rVV10": 5.1, "HSE06-D3(BJ)": 3.9, "rev-vdW-DF2": 6.3, "RPBE": 5.1}, "spread_in_decades": 2.4}, {"celsius": 200, "log10_per_second": {"r²SCAN+rVV10": 6.6, "HSE06-D3(BJ)": 5.7, "rev-vdW-DF2": 7.6, "RPBE": 6.6}, "spread_in_decades": 1.9}, {"celsius": 300, "log10_per_second": {"r²SCAN+rVV10": 7.6, "HSE06-D3(BJ)": 6.9, "rev-vdW-DF2": 8.4, "RPBE": 7.6}, "spread_in_decades": 1.5}, {"celsius": 400, "log10_per_second": {"r²SCAN+rVV10": 8.3, "HSE06-D3(BJ)": 7.7, "rev-vdW-DF2": 9.0, "RPBE": null}, "spread_in_decades": 1.3}]}, {"of": "Backwards from the path's end over the saddle. The molecule can desorb instead, so this doesn't rank gases by how readily they react.", "rates": [{"celsius": 100, "log10_per_second": {"r²SCAN+rVV10": -10.3, "HSE06-D3(BJ)": -10.9, "rev-vdW-DF2": -9.5, "RPBE": null}, "spread_in_decades": 1.4}, {"celsius": 200, "log10_per_second": {"r²SCAN+rVV10": -5.9, "HSE06-D3(BJ)": -6.3, "rev-vdW-DF2": -5.2, "RPBE": null}, "spread_in_decades": 1.1}, {"celsius": 300, "log10_per_second": {"r²SCAN+rVV10": -3.0, "HSE06-D3(BJ)": -3.4, "rev-vdW-DF2": -2.4, "RPBE": null}, "spread_in_decades": 1.0}, {"celsius": 400, "log10_per_second": {"r²SCAN+rVV10": -0.9, "HSE06-D3(BJ)": -1.3, "rev-vdW-DF2": -0.5, "RPBE": null}, "spread_in_decades": 0.8}]}]}, "notes": ["A separate search over sites and conformers found no product of this equation alone that lies more than 0.05 eV below this path's.", "HSE06-D3(BJ)'s exact exchange is on VASP's coarser grid (PRECFOCK = Fast). "], "states": {"about": "All of these are r²SCAN+rVV10's, unless a key names another method. An atom's number is its place in the cell, and a bonded neighbour is any atom within about 1.3 times the sum of the covalent radii, which at a saddle can be a mere contact. Energies count from the surface before the step, with any arriving gas far away. An imaginary wavenumber is from DFT's curvature along a direction that the optimiser's model gave, so its size is roughly a lower limit. Stiff vibrations are the harmonic ones above 1300 cm⁻¹, of the atoms around the reacting bonds alone. A slab's gap and edges are those of the whole thin slab at its k-points, surface states and underside included, so they aren't the material's own. Where a molecule has no bound empty level, its LUMO is a state of its box. The dipole is the whole cell's, and is positive where its positive end is on top. Bader's charges are from VASP's smooth valence density, in basins that critic2 found, and in tests lay up to 0.23 e from those of our DFT code (about 6% of Si's, and 10% of H's). ", "in_order": [{"state": "the surface before the step", "is": "a minimum", "lengths_Å": {"O82–H96": 0.96}, "stiff_vibrations_per_cm": [3811], "bonded_neighbours_Å": {"O69": "Zn73 1.88, Ga81 1.91, Ga84 1.94", "O82": "H96 0.96, Ga84 1.95, In63 2.11", "H96": "O82 0.96"}, "bader_charges_e": {"O69": -1.25, "O82": -1.3, "H96": 0.66}, "gap_eV": {"r²SCAN+rVV10": 1.87, "HSE06-D3(BJ)": 3.01}, "band_edges_from_the_vacuum_eV": {"r²SCAN+rVV10": {"highest_filled": -5.86, "lowest_empty": -3.99}, "HSE06-D3(BJ)": {"highest_filled": -6.69, "lowest_empty": -3.68}}, "dipole_e_Å": -0.34}, {"state": "the arriving gas", "is": "a molecule of GaC₃H₉", "lengths_Å": {"Ga106–C111": 1.96}, "bonded_neighbours_Å": {"Ga106": "C107 1.96, C115 1.96, C111 1.96", "C111": "H113 1.09, H114 1.09, H112 1.10, Ga106 1.96"}, "bader_charges_e": {"Ga106": 1.25, "C111": -0.36}, "homo_lumo_gap_eV": {"r²SCAN+rVV10": 5.4, "HSE06-D3(BJ)": 6.14}}, {"state": "the adsorbed complex", "is": "a minimum off the path, the lowest that was found with the gas whole, which may lie at another site", "energy_eV": -1.33, "lengths_Å": {"Ga106–C111": 1.97, "Ga106–O66": 2.07, "Ga106–Ga81": 3.42}, "bonded_neighbours_Å": {"O66": "H102 0.98, Ga81 1.82, Ga106 2.07", "Ga81": "O66 1.82, O79 1.84, O67 1.85, O69 1.88", "Ga106": "C111 1.97, C115 1.99, C107 2.00, O66 2.07", "C111": "H114 1.09, H112 1.09, H113 1.09, Ga106 1.97"}, "bader_charges_e": {"O66": -1.32, "Ga81": 1.89, "Ga106": 1.37, "C111": -0.3, "sum over the atoms from the gas": -0.03}, "gap_eV": {"r²SCAN+rVV10": 1.77, "HSE06-D3(BJ)": 2.66}, "dipole_e_Å": -0.57, "other_bonds_since_the_reactants": "O66–Ga106 formed"}, {"state": "the path's start", "is": "a minimum", "energy_eV": -1.27, "lengths_Å": {"H96–C111": 2.09, "Ga106–O82": 3.36, "O82–H96": 0.97, "Ga106–C111": 2.0, "Ga106–O69": 2.08}}, {"state": "the saddle", "is": "a saddle", "energy_eV": -0.68, "lengths_Å": {"H96–C111": 1.35, "Ga106–O82": 2.98, "O82–H96": 1.29, "Ga106–C111": 2.22, "Ga106–O69": 1.96}, "angles_deg": {"O82–H96–C111": 168, "Ga106–C111–H96": 70, "H96–O82–Ga106": 40, "C111–Ga106–O82": 59}, "imaginary_wavenumber_per_cm": 1038, "bonded_neighbours_Å": {"O69": "Zn73 1.93, Ga81 1.96, Ga106 1.96, Ga84 2.09", "O82": "Ga84 1.87, In63 2.05", "H96": "C111 1.35", "Ga106": "O69 1.96, C107 1.96, C115 1.96, C111 2.22", "C111": "H112 1.09, H113 1.10, H114 1.10, H96 1.35, Ga106 2.22"}, "bader_charges_e": {"O69": -1.29, "O82": -1.24, "H96": 0.43, "Ga106": 1.42, "C111": -0.45}, "gap_eV": {"r²SCAN+rVV10": 1.84, "HSE06-D3(BJ)": 2.96}, "dipole_e_Å": -0.36}, {"state": "the path's end", "is": "a minimum", "energy_eV": -2.36, "lengths_Å": {"H96–C111": 1.09, "Ga106–O82": 1.94, "O82–H96": 3.49, "Ga106–C111": 4.82, "Ga106–O69": 2.01}, "bonded_neighbours_Å": {"O69": "Zn73 1.93, Ga81 1.94, Ga106 2.01, Ga84 2.12", "O82": "Ga84 1.89, Ga106 1.94, In63 2.07", "H96": "C111 1.09", "Ga106": "O82 1.94, O69 2.01, C115 1.95, C107 1.96", "C111": "H113 1.09, H112 1.09, H96 1.09, H114 1.09"}, "bader_charges_e": {"O69": -1.3, "O82": -1.29, "H96": 0.0, "Ga106": 1.49, "C111": -0.02}, "gap_eV": {"r²SCAN+rVV10": 1.84, "HSE06-D3(BJ)": 2.97}, "dipole_e_Å": -0.42}, {"state": "the surface after the step", "is": "a minimum", "lengths_Å": {"Ga106–O82": 1.94, "Ga106–O69": 2.01}, "bonded_neighbours_Å": {"O69": "Zn73 1.93, Ga81 1.94, Ga106 2.01, Ga84 2.12", "O82": "Ga84 1.89, Ga106 1.94, In63 2.07", "Ga106": "O82 1.94, O69 2.01, C115 1.95, C107 1.96"}, "bader_charges_e": {"O69": -1.29, "O82": -1.29, "Ga106": 1.49}, "gap_eV": {"r²SCAN+rVV10": 1.83, "HSE06-D3(BJ)": 2.97}, "band_edges_from_the_vacuum_eV": {"r²SCAN+rVV10": {"highest_filled": -6.0, "lowest_empty": -4.17}, "HSE06-D3(BJ)": {"highest_filled": -6.83, "lowest_empty": -3.87}}, "dipole_e_Å": -0.45}, {"state": "the leaving gas", "is": "a molecule of CH₄", "lengths_Å": {"H96–C111": 1.09}, "bonded_neighbours_Å": {"H96": "C111 1.09", "C111": "H114 1.09, H112 1.09, H113 1.09, H96 1.09"}, "bader_charges_e": {"H96": -0.01, "C111": -0.01}, "homo_lumo_gap_eV": {"r²SCAN+rVV10": 9.68, "HSE06-D3(BJ)": 10.15}}]}, "structures": {"about": "Positions in Å of the reacting groups and the atoms that hold them, with the vacuum along +z. The slab is periodic in its plane, so two bonded atoms may be printed a cell apart. The minima and saddles are r²SCAN+rVV10's.", "the path's start": "In63 12.36 2.55 16.12; O69 10.23 6.67 17.02; Zn73 10.26 8.42 16.23; Ga81 8.39 6.37 16.46; O82 11.81 4.29 17.17; Ga84 11.03 5.32 15.75; H96 11.38 4.35 18.04; Ga106 10.62 6.80 19.06; C107 12.47 7.49 18.89; H108 12.99 7.52 19.85; H109 12.47 8.51 18.50; H110 13.05 6.86 18.22; C111 10.28 4.94 19.71; H112 9.52 4.41 19.12; H113 9.85 5.04 20.71; H114 11.15 4.29 19.85; C115 9.16 8.04 19.63; H116 9.56 9.01 19.95; H117 8.41 8.22 18.85; H118 8.61 7.62 20.48", "the saddle": "In63 12.34 2.56 16.17; O69 10.28 6.68 17.04; Zn73 10.27 8.40 16.18; Ga81 8.43 6.36 16.50; O82 11.73 4.25 17.17; Ga84 11.06 5.25 15.74; H96 11.12 4.49 18.28; Ga106 10.95 6.56 18.88; C107 12.89 6.86 18.76; H108 13.42 6.30 19.54; H109 13.12 7.92 18.90; H110 13.27 6.53 17.79; C111 10.38 4.49 19.41; H112 9.30 4.62 19.30; H113 10.67 4.78 20.43; H114 10.57 3.41 19.38; C115 9.65 7.56 19.96; H116 9.88 8.62 19.95; H117 8.63 7.41 19.56; H118 9.65 7.22 21.00", "the path's end": "In63 12.29 2.62 16.16; O69 10.28 6.66 17.05; Zn73 10.26 8.43 16.29; Ga81 8.44 6.36 16.53; O82 11.66 4.35 17.12; Ga84 11.01 5.28 15.61; H96 8.83 2.49 17.96; Ga106 11.30 5.68 18.49; C107 12.95 6.73 18.68; H108 13.60 6.33 19.46; H109 12.73 7.77 18.93; H110 13.50 6.71 17.73; C111 7.76 2.43 18.19; H112 7.30 3.41 18.06; H113 7.64 2.11 19.22; H114 7.28 1.71 17.52; C115 10.00 5.02 19.78; H116 9.87 5.72 20.61; H117 9.02 4.87 19.31; H118 10.33 4.06 20.19"}, "run_times": ["search for the step's paths with the learned potential PET-MAD and D3(BJ) (118 atoms): 7,637 s on 16 vCPUs (AMD EPYC).", "first guesses at the step's saddles with the learned potential PET-MAD and D3(BJ) (118 atoms): 468 s on 16 vCPUs (AMD EPYC).", "searches for saddles and their ends with a learned potential, and not DFT, 3 runs (118 atoms): 30 to 244 s each on one shared H100.", "turning groups about their bonds, with no energies: 3 s on 4 vCPUs (AMD EPYC).", "relaxations with a learned potential, and not DFT, 2 runs (113 to 118 atoms): 35 to 43 s each on one shared H100.", "checks of the proposed structures with the learned potential PET-MAD and D3(BJ), 2 runs (118 atoms): 40 to 142 s each on 8 vCPUs (AMD EPYC).", "r²SCAN+rVV10 relaxation in VASP, with the learned potential PET-MAD choosing the steps, 11 runs (105 to 118 atoms): 822 to 2,324 s each on 32 vCPUs (AMD EPYC, Intel Xeon).", "r²SCAN+rVV10 single point in VASP, after a rough start in RPBE, 14 runs (105 to 118 atoms): 574 to 1,191 s each on 32 vCPUs (AMD EPYC, Intel Xeon).", "r²SCAN+rVV10 relaxation of a molecule in VASP, with the learned potential PET-MAD choosing the steps, 3 runs (5 to 13 atoms): 74 to 440 s each on 8 vCPUs (AMD EPYC).", "r²SCAN+rVV10 single point of a molecule in VASP, after a rough start in RPBE, 3 runs (5 to 13 atoms): 78 to 241 s each on 8 vCPUs (AMD EPYC).", "r²SCAN+rVV10 search for saddles and their ends in VASP, with the learned potential PET-MAD choosing the steps (118 atoms): 39,374 s on 32 vCPUs (AMD EPYC).", "search for the lowest product with the learned potential PET-MAD and D3(BJ) (118 atoms): 554 s on 16 vCPUs (AMD EPYC).", "rev-vdW-DF2 single point of a molecule in VASP, after a rough start in RPBE, 2 runs (5 to 13 atoms): 32 to 92 s each on 8 vCPUs (AMD EPYC).", "RPBE single point of a molecule in VASP, after a rough start in RPBE, 2 runs (5 to 13 atoms): 15 to 66 s each on 8 vCPUs (AMD EPYC, Intel Xeon).", "HSE06-D3(BJ) single point of a molecule in VASP, after a rough start in RPBE, 2 runs (5 to 13 atoms): 23 to 95 s each on 8 vCPUs (AMD EPYC, Intel Xeon).", "rev-vdW-DF2 single point in VASP, after a rough start in RPBE, 5 runs (105 to 118 atoms): 651 to 891 s each on 16 vCPUs (AMD EPYC, Intel Xeon).", "RPBE single point in VASP, after a rough start in RPBE, 5 runs (105 to 118 atoms): 401 to 1,010 s each on 16 vCPUs (AMD EPYC).", "HSE06-D3(BJ) single point in VASP, after a rough start in RPBE, 5 runs (105 to 118 atoms): 1,006 to 2,100 s each on 32 vCPUs (AMD EPYC, Intel Xeon).", "r²SCAN+rVV10 force constants by finite differences in VASP, 5 runs (105 to 118 atoms): 10,166 to 18,553 s each on 32 vCPUs (AMD EPYC).", "r²SCAN+rVV10 force constants by finite differences in VASP, 2 runs (5 to 13 atoms): 547 to 6,270 s each on 8 vCPUs (AMD EPYC, Intel Xeon)."]}